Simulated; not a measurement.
{"formula": "NiScIO6", "space_group": "P-31c", "property": "band gap", "method": {"name": "HSE06, without phonons or spin–orbit coupling, but for the values that name the coupling", "program": "dft", "known_error": "In our tests on 44 magnetic insulators of 3d metals, HSE06 missed the measured gap, mostly an edge of absorption, by 0.7 eV on average, and was usually too wide."}, "notes": ["Excitations within a partly filled d shell can absorb light far below this gap.", "That is with the moments along c, and is only an estimate, since a magnet's band edges may be other states in the two methods.", "The remaining notes are on the crystal's structure and ground state.", "r²SCAN can choose the wrong magnetic order, or give one to a crystal that really has none."], "structure": {"cell": {"a": 5.195, "c": 8.692}, "sites": [["Ni", "2b", 0, 0, 0], ["Sc", "2c", "1/3", "2/3", 0.25], ["I", "2d", "2/3", "1/3", 0.25], ["O", "12i", 0.0308, 0.3638, 0.6299]], "relaxed_in": "r²SCAN", "starting_structure": "a calculated one from the Alexandria database"}, "values": {"band_gap_eV": 3.84, "gap_type": "indirect", "valence_top_at": "M", "conduction_bottom_at": "Γ", "least_direct_gap_eV": 4.14, "least_direct_gap_at": "Γ", "band_gap_with_spin_orbit_eV": 3.84}, "ground_state": {"method": "r²SCAN", "program": "dft", "energy_above_hull_meV_per_atom": 96, "band_gap_eV": 2.4, "band_gap_with_spin_orbit_eV": 2.4, "magnetic_order": "antiferromagnetic"}, "notes_on_the_results": {"notes": ["Spin–orbit coupling doesn't change the gap in r²SCAN on this structure, and so is taken not to change HSE06's."]}, "run_times": {"this_property": ["HSE06 single point with band energies (18 atoms, 48 k-points, bands at 5 k-points, spin-polarised): 63 s on 16 vCPUs (Intel Xeon)."]}}